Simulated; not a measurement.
{"formula": "GeAsSe", "space_group": "Pnna", "property": "point defect", "of": {"defect": "Ge vacancy", "site": ["Ge", "4c", 0.25, 0, 0.2343]}, "method": {"name": "r²SCAN+rVV10 supercell at one k-point, searched from several starting structures in PBEsol, corrected for its size, and set against HSE06's band edges, with the energies of the states that are stable or nearly so from a larger supercell of 96 atoms", "program": "VASP 6.6.1, with our DFT code for the band edges and the permittivity, and pydefect 0.10.1 for the correction", "known_error": "This sort of defect wasn't checked systematically, but donors' levels deeper than 0.1 eV were 0.4 eV from measured ones on average, and anion vacancies' 0.6 eV; formation energies were 0.5 eV off for Schottky and Frenkel pairs, nearly all in halides, and a like calculation of neutral oxygen vacancies was 0.8 eV off; those tests had no larger supercell."}, "notes": ["The remaining notes are on the crystal's structure and ground state.", "The gap in r²SCAN+rVV10 is typically 20 to 30% too narrow, by our tests."], "caution": "Some of these results are doubtful; see the notes after them.", "values": {"host_band_gap_eV": 2.27, "stable_charges": [1, 0, -1, -2], "further_charges_may_be_stable": true, "transition_levels": [{"charges": "+1/0", "above_valence_band_eV": 0.63, "below_conduction_band_eV": 1.64}, {"charges": "0/-1", "above_valence_band_eV": 0.84, "below_conduction_band_eV": 1.43}, {"charges": "-1/-2", "above_valence_band_eV": 1.63, "below_conduction_band_eV": 0.64}], "formation_energy_with_fermi_level_at_valence_band_top_eV": {"+2": 1.78, "+1": 1.54, "0": 2.17, "-1": 3.01, "-2": 4.63}, "formation_energy_with_fermi_level_in_mid_gap_eV": 1.87, "growth_for_these_energies": {"favours_the_defect": "most", "chemical_potentials_from_elements_at_0_K_eV": {"Ge": -0.32}, "in_equilibrium_with": ["elemental As", "solid GeSe₂ from the Materials Project"]}, "opposite_growth": {"chemical_potentials_from_elements_at_0_K_eV": {"Ge": 0.0}, "in_equilibrium_with": ["elemental Ge"], "adds_to_formation_energy_eV": 0.32}, "unpaired_electrons": {"+1": 1, "0": 0, "-1": 1, "-2": 0}, "capture_of_a_carrier": {"charge_before": 0, "captures": "electron", "zero_phonon_line_eV": 1.43, "relaxation_energy_eV": 1.02, "mean_phonon_energy_meV": null, "huang_rhys_factor": null, "classical_barrier_to_nonradiative_capture_eV": null, "emission_peak_if_radiative_eV": null, "emission_width_at_300_K_eV": null}}, "structure": {"cell": {"a": 5.085, "b": 10.188, "c": 11.907}, "sites": [["Ge", "4c", 0.25, 0, 0.2343], ["Ge", "4d", 0.7052, 0.25, 0.25], ["As", "8e", 0.0785, 0.5855, 0.8688], ["Se", "8e", 0.0716, 0.6566, 0.39]], "relaxed_in": "r²SCAN+rVV10", "starting_structure": "a measured one from the Crystallography Open Database"}, "ground_state": {"method": "r²SCAN+rVV10", "program": "our DFT code", "energy_above_hull_meV_per_atom": 0, "magnetic_order": "none"}, "notes_on_the_results": {"notes": ["Charges from +2 to −2 were calculated, in a supercell of 48 atoms whose images lie 10.2 Å apart. There, at one mean-value k-point, away from Γ, VASP relaxed 39 defect structures with PBEsol, and then, with r²SCAN+rVV10, the best at each charge that the defect held. A relaxation stops, often at its first step in the second functional, once it is predicted to gain under 4 meV more in the first or 8 meV in the second, and that gain is counted. One that runs out of steps may have up to 50 meV left. The size correction (after Kumagai and Oba) uses a static permittivity of 7.4 to 12.9 by axis. Each of two sites of Ge had its own search through the charges. The numbers here are for the site Ge1, on which the defect costs least in r²SCAN+rVV10, to within 0.1 eV, in mid-gap.", "Aligned by the mean electrostatic potential, HSE06's valence-band top lies 0.21 eV below r²SCAN+rVV10's, and its conduction-band bottom 0.25 eV above r²SCAN+rVV10's, whose gap is 1.81 eV with the supercell's settings. Unless it is said below, a deep level stays put while those edges move, so its depth changes by that edge's shift.", "With r²SCAN+rVV10, VASP also relaxed the states that are stable or nearly so in a larger supercell, of 96 atoms whose images lie 14.4 Å apart, and corrected them likewise. That changed their energies by −0.05 eV at +2, +0.06 eV at +1, −0.04 eV at 0, −0.07 eV at −1 and −0.02 eV at −2. The results include those changes, while the structures, the relaxation that follows a capture and any other state's energy are the first cell's. Counting from the valence-band top, the first cell alone gave (+1/0) at 0.74 eV; (0/−1) at 0.87 eV; (−1/−2) at 1.57 eV. A still larger cell might move (+1/0) by up to as much again, either way.", "At a charge of 0, one Se atom nearby moves 1.5 Å towards the site, and then has 2 As at 2.52 to 2.57 Å and 1 Ge at 2.62 Å. At a charge of −1, with one unpaired electron and 51% of the atoms' spin on one As, one As atom nearby moves 2.2 Å, into the empty site, and then has 2 Se at 2.39 to 2.42 Å and 1 As at 2.57 Å. At a charge of +1, with one unpaired electron and 43% of the atoms' spin on one Ge, one Se atom nearby moves 2.1 Å, into the empty site, and then has 1 Se at 2.35 Å and 2 As at 2.52 to 2.56 Å. At a charge of −2, one As atom nearby moves 2.0 Å, into the empty site, and then has 2 Se at 2.43 to 2.46 Å and 1 As at 2.69 Å.", "At a charge of +2 it or the atoms near it can rearrange, but the best such structure that was found misses being stable by 0.24 eV where it comes nearest: one Se atom nearby moves 1.4 Å towards the site, and then has 1 Se at 2.35 Å and 1 As at 2.54 Å, while one other Se atom moves 1.4 Å towards the site.", "At a charge of 0 the defect can capture an electron from the conduction-band bottom, which frees 1.43 eV. The atoms then rearrange, by 23.7 amu^½ Å in mass-weighted distance, and give 1.02 eV to phonons, so the emission peaks at 0.41 eV. Of that relaxation, 0.03 eV is the correction for the cell's size, mostly for the ions' polarisation beyond it. The motion and its forces are only those within the cell. An atom moves by 1.5 Å or more, so that distance is too long if a like site lies nearer. By the forces that set off that motion, the phonons' mean energy is 9 meV, and so the Huang–Rhys factor is 118. That makes the band 0.22 eV wide at half its height in the cold, and 0.54 eV at 300 K. The two states' parabolas cross 0.04 eV up, which is the classical barrier to capture without light. Any error in HSE06's gap passes into these energies. One pair of parabolas doesn't describe so long a move, so the phonons' energy, the Huang–Rhys factor and the barrier can't be trusted. By these energies so much of what the capture frees goes to phonons that it would hardly give light, so its peak and width are only for information. In our tests in GaN, this method's emission peaks were 0.15 to 0.9 eV too low.", "The levels on the other site are only for information, and are from r²SCAN+rVV10's energies in the first supercell, counted from HSE06's valence-band top. On Ge2 it costs 0.38 eV more in mid-gap, and has (+2/+1) at 0.67 eV; (+1/0) at 0.71 eV; (0/−1) at 1.31 eV; (−1/−2) at 1.50 eV. Another site is within 0.1 eV of the cheapest somewhere in the gap, and its acceptor level may differ from the reported site's by over 0.25 eV, so the real crystal may have both sites' levels.", "A separate search, for the crystal's doping limits or its neutral vacancies, which our DFT code relaxed from a learned potential's guesses, found this defect lower without the larger supercell, with a formation energy at the valence-band top of 0.94 eV at a charge of +2 and 1.25 eV at 0, though perhaps on another site. So a stable charge or a level may be missing or wrong here.", "The charge 0 is stable by only 0.10 eV, which is within this method's error, so it may not be stable at all. At a charge of −1 and −2 it has in effect become As on Ge's site beside a vacancy of As. At a charge of +1 it has in effect become Se on Ge's site beside a vacancy of Se. No barrier to that change was calculated, so a plain vacancy may persist, with other levels. Only the nearest neighbours are listed, so longer bonds may be left out. An element's sites are numbered in the order in which the structure lists them."]}, "run_times": {"this_property": ["Our DFT code, r²SCAN single point (24 atoms, 16 k-points): 13 s on 4 vCPUs (AMD EPYC).", "Our DFT code, r²SCAN single point (24 atoms, 72 k-points): 9 s on 16 vCPUs (AMD EPYC).", "Our DFT code, r²SCAN single point with band energies, 3 runs (24 atoms, 16 k-points): from 11 s (bands at 36 k-points) to 13 s (bands at 52 k-points) on 16 vCPUs (AMD EPYC), summing to 36 s.", "Our DFT code, r²SCAN single point with band energies (24 atoms, 32 k-points, bands at 4 k-points): 28 s on 4 vCPUs (AMD EPYC).", "Our DFT code, HSE06 single point with band energies (24 atoms, 20 k-points, bands at 10 k-points): 6.6 min on 32 vCPUs (AMD EPYC).", "Our DFT code, r²SCAN DFPT Γ-point phonons, permittivity and Born charges with their ground state (24 atoms, 36 k-points, further k-points of its own for the field's response): 2.3 min on 16 vCPUs (AMD EPYC).", "pydefect, finite-size charge corrections, 49 runs: 2 to 3 s each on 4 vCPUs, summing to 1.8 min.", "Its runs, timed or not, include those on the perfect crystal, and any on an element, but not those behind its hull of competing phases."]}}